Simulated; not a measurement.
{"formula": "CaY15O24", "space_group": "C2", "property": "electric field gradients and quadrupole couplings", "method": {"name": "r²SCAN", "program": "dft", "known_error": "In our tests on 74 crystals, none a known magnet or with a U, 83 quadrupole couplings lay typically 10% from the measured ones, but small ones can be far off, and in four salts with nearly degenerate d orbitals Fe's Mössbauer splittings were mostly 1.6 to 3 times too large."}, "notes": ["The gradients are for atoms at rest. Vzz is the tensor's principal value of largest size. A coupling is the size of eQVzz/h, for the isotope's tabulated quadrupole moment Q (Stone, IAEA, INDC(NDS)-0833, 2021). A site's number counts its element's sites in the structure's order.", "The gradients are those of the magnetic state, whose order, uneven filling of the orbitals or slight distortion can give a site a gradient or an asymmetry that the structure's symmetry forbids. Where it makes a site's atoms differ, the largest is given. An NQR line leaves out the hyperfine field of that order, which would split it.", "The remaining notes are on the crystal's structure and ground state.", "Without a U, r²SCAN can turn an insulating oxide or halide with moments into a metal.", "r²SCAN can give a metal moments that are too large, or that the real one lacks, and can choose the wrong order."], "caution": "Some of these results are doubtful; see the notes after them.", "structure": {"cell": {"a": 15.032, "b": 10.62, "c": 10.628, "beta": 135.02}, "sites": [["Ca", "2a", 0, 0.0014, 0], ["Y", "2a", 0, 0.4991, 0], ["Y", "2b", 0, 0.0642, 0.5], ["Y", "2b", 0, 0.5643, 0.5], ["Y", "4c", -0.0002, 0.7824, 0.2485], ["Y", "4c", 0.0007, 0.2814, 0.2502], ["Y", "4c", 0.2173, 0.0322, 0.4665], ["Y", "4c", 0.2175, 0.531, 0.9674], ["Y", "4c", 0.249, 0.7827, 0.2156], ["Y", "4c", 0.2503, 0.2816, 0.2827], ["O", "4c", 0.0975, 0.4116, 0.7068], ["O", "4c", 0.0983, 0.6511, 0.9894], ["O", "4c", 0.098, 0.9118, 0.489], ["O", "4c", 0.1023, 0.155, 0.2151], ["O", "4c", 0.1291, 0.6404, 0.4777], ["O", "4c", 0.1298, 0.141, 0.7816], ["O", "4c", 0.1299, 0.4236, 0.2813], ["O", "4c", 0.1337, 0.918, 0.9766], ["O", "4c", 0.14, 0.1829, 0.5215], ["O", "4c", 0.14, 0.3796, 0.0203], ["O", "4c", 0.1407, 0.6827, 0.7605], ["O", "4c", 0.1458, 0.8769, 0.2693]], "relaxed_in": "r²SCAN", "starting_structure": "a guess, made by putting other elements into another crystal's structure, and relaxing or resizing it with learned potentials"}, "values": {"sites": {"Ca": {"Vzz_1e21_V_per_m2": -1.99, "asymmetry": 0.73, "isotope": "43Ca", "quadrupole_coupling_size_MHz": 1.96, "highest_NQR_line_MHz": 0.397}, "Y1": {"Vzz_1e21_V_per_m2": -6.28, "asymmetry": 0.41}, "Y2": {"Vzz_1e21_V_per_m2": -6.41, "asymmetry": 0.56}, "Y3": {"Vzz_1e21_V_per_m2": -6.32, "asymmetry": 0.41}, "Y4": {"Vzz_1e21_V_per_m2": 11.6, "asymmetry": 0.11}, "Y5": {"Vzz_1e21_V_per_m2": 12.4, "asymmetry": 0.11}, "Y6": {"Vzz_1e21_V_per_m2": -6.57, "asymmetry": 0.36}, "Y7": {"Vzz_1e21_V_per_m2": -6.75, "asymmetry": 0.52}, "Y8": {"Vzz_1e21_V_per_m2": -5.71, "asymmetry": 0.75}, "Y9": {"Vzz_1e21_V_per_m2": -5.68, "asymmetry": 0.45}, "O1": {"Vzz_1e21_V_per_m2": -1.09, "asymmetry": 0.96, "Vzz_axis": "at 28° to its shortest bond (to Y)", "isotope": "17O", "quadrupole_coupling_size_MHz": 0.673, "highest_NQR_line_MHz": 0.179}, "O2": {"Vzz_1e21_V_per_m2": 1.07, "asymmetry": 0.93, "Vzz_axis": "at 78° to its shortest bond (to Y)", "isotope": "17O", "quadrupole_coupling_size_MHz": 0.664, "highest_NQR_line_MHz": 0.178}, "O3": {"Vzz_1e21_V_per_m2": -1.1, "asymmetry": 0.66, "Vzz_axis": "at 34° to its shortest bond (to Y)", "isotope": "17O", "quadrupole_coupling_size_MHz": 0.679, "highest_NQR_line_MHz": 0.19}, "O4": {"Vzz_1e21_V_per_m2": 0.89, "asymmetry": 0.72, "Vzz_axis": "at 89° to its shortest bond (to Y)", "isotope": "17O", "quadrupole_coupling_size_MHz": 0.553, "highest_NQR_line_MHz": 0.153}, "O5": {"Vzz_1e21_V_per_m2": -1.11, "asymmetry": 0.55, "Vzz_axis": "at 28° to its shortest bond (to Y)", "isotope": "17O", "quadrupole_coupling_size_MHz": 0.684, "highest_NQR_line_MHz": 0.195}, "O6": {"Vzz_1e21_V_per_m2": -1.01, "asymmetry": 0.7, "Vzz_axis": "at 30° to its shortest bond (to Y)", "isotope": "17O", "quadrupole_coupling_size_MHz": 0.623, "highest_NQR_line_MHz": 0.173}, "O7": {"Vzz_1e21_V_per_m2": -1.19, "asymmetry": 0.4, "Vzz_axis": "at 47° to its shortest bond (to Y)", "isotope": "17O", "quadrupole_coupling_size_MHz": 0.734, "highest_NQR_line_MHz": 0.214}, "O8": {"Vzz_1e21_V_per_m2": -1.47, "asymmetry": 0.62, "Vzz_axis": "at 23° to its shortest bond (to Y)", "isotope": "17O", "quadrupole_coupling_size_MHz": 0.91, "highest_NQR_line_MHz": 0.256}, "O9": {"Vzz_1e21_V_per_m2": -1.27, "asymmetry": 0.17, "Vzz_axis": "at 38° to its shortest bond (to Y)", "isotope": "17O", "quadrupole_coupling_size_MHz": 0.783, "highest_NQR_line_MHz": 0.233}, "O10": {"Vzz_1e21_V_per_m2": 1.14, "asymmetry": 0.68, "Vzz_axis": "at 75° to its shortest bond (to Y)", "isotope": "17O", "quadrupole_coupling_size_MHz": 0.707, "highest_NQR_line_MHz": 0.197}, "O11": {"Vzz_1e21_V_per_m2": 1.09, "asymmetry": 0.94, "Vzz_axis": "at 79° to its shortest bond (to Y)", "isotope": "17O", "quadrupole_coupling_size_MHz": 0.672, "highest_NQR_line_MHz": 0.179}, "O12": {"Vzz_1e21_V_per_m2": 1.73, "asymmetry": 0.95, "Vzz_axis": "at 70° to its shortest bond (to Y)", "isotope": "17O", "quadrupole_coupling_size_MHz": 1.07, "highest_NQR_line_MHz": 0.286}}}, "ground_state": {"method": "r²SCAN", "program": "dft", "energy_above_hull_meV_per_atom": 31, "magnetic_order": "ferromagnetic", "kind_of_order_is_decided_in_this_method": false}, "notes_on_the_results": {"notes": ["By Löwdin's projections, O12's p orbital along the axis of Vzz holds 1.64 electrons, and the two across it 1.68 each on average; O8's p orbital along the axis of Vzz holds 1.68 electrons, and the two across it 1.67 each on average; O9's p orbital along the axis of Vzz holds 1.68 electrons, and the two across it 1.67 each on average. These counts move charge from anions to cations, so they compare only between sites with like neighbours, and to about 0.03 electron. In our tests an imbalance of under 0.2 electron followed the gradient poorly.", "At Ca, Y1, Y2, Y3, Y4, Y5, Y6, Y7, Y8 and Y9, a coarser mesh of k-points may change the gradient by up to a quarter, or by 0.04 × 10²¹ V/m² where it is small.", "Where the asymmetry is near 1, Vzz's sign and axis say little.", "The remaining notes are on the crystal's structure and ground state.", "The magnetic order is undecided, since no order with opposed spins was tried.", "The ground state's Fermi level lies less than 0.1 eV below a gap of about 4.6 eV, with 1 hole between them for every 40 atoms. A functional without exact exchange, or a high symmetry, can spread out a carrier that the real crystal traps."]}, "run_times": {"this_property": ["r²SCAN single point with electric field gradients, 2 runs (40 atoms, spin-polarised): 3.4 min (105 k-points) and 4.3 min (192 k-points) on 16 vCPUs (AMD EPYC).", "r²SCAN single point (40 atoms, 180 k-points, spin-polarised): 4.8 min on 16 vCPUs (AMD EPYC).", "Together these used 3.3 vCPU-hours."]}}